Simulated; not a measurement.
{"property": "core-level binding energies and their shifts (XPS)", "surface": "bare Mo(110)", "species": "N2O (nitrous oxide), after a reaction on the surface. It is split into N2 (bonded to the surface's Mo) and O (bonded to the surface's Mo). Within the adsorbate 1 N–O bond opened.", "structure_from": "r²SCAN+rVV10 in our DFT code relaxed it, after a search with a learned potential. That search was for the whole adsorbate and met this product on the way, so other products may lie lower, and the barrier to it wasn't calculated. In that functional it lies at -6.51 eV from the clean slab and the free adsorbate.", "series": ["Core levels of the products of the adsorption of oxidants on bare Mo(110), changing the oxidant", "Core levels of the products of the adsorption of N2O on the close-packed faces of bare metals, changing the metal", "Core levels of the products of the adsorption of N2O on the metals, nitrides and oxides that meet in selective deposition, changing the surface"], "slab": "The slab was cut from the bulk crystal, with 4 atomic layers. The lowest 2 are held at the bulk's places. Here its cell has 64 Mo, 2 N and O in all, on 1.12 nm², which makes 0.89 of the added species per nm².", "definition": "A binding energy is the energy that takes one electron out of that atom's core shell, with the other electrons relaxed and the nuclei held, as in the main line of an X-ray photoelectron spectrum (XPS). It counts from the Fermi level. For a shift from a gas, the clean face's work function is added. A shift is this line less the other, so that a positive one is a higher binding energy. Its initial-state part is the change in the depth of the shell's Kohn–Sham level without a hole, and its final-state part is the rest, which is negative where the hole is better screened. Satellites, multiplets and vibrations are left out.", "method": "Plane-wave PAW DFT in VASP 6.6.1, in r²SCAN, RPBE and PBEsol, all on that one structure, with a cutoff of 450 eV, real-space projectors, Gaussian smearing of 0.15 eV, a Γ-centred 3×3 mesh, and the Coulomb kernel cut off across the vacuum. The PAW files are Mo_sv, N_GW and O. Each energy is the difference of two self-consistent total energies, with and without the hole (ΔSCF). The hole is spherical and has no spin, and the rest of the core is frozen. The runs have no spin. The electron goes to the Fermi level. Our own classical correction, for a charge and its mirror image with the calculated dipole, takes out the repulsion of the hole's periodic images. Charges are Bader's, from critic2, and count the hole's own. They're only a rough guide to a shift, since a hole makes its atom's basin swell, and the border between two atoms of one element moves easily. So a species' gain of Bader electrons overstates what the hole draws from the slab, most of all where its atom is bonded to the surface. A bond here is a distance within about 0.4 Å of the sum of two covalent radii.", "scale": "The calculation gives only differences, so each functional is made to match one measured line of each element, which no shift depends on: O 1s at 539.9 eV in H2O gas (as given by Ozaki et al., 2016); N 1s at 405.52 eV in NH3 gas (as given by Jana and Herbert, 2023); Mo 3d5/2 at 227.9 eV from the Fermi level in molybdenum (as given by the X-Ray Data Booklet).", "known_errors": "Our lab check was on faces of metals, clean and with atoms or small molecules. r²SCAN missed 19 measured shifts of the substrate's own top atoms by 0.07 eV on average, or 20% of their mean size (RPBE by 0.06 eV and PBEsol by 0.06 eV), and by 0.1 at most, and had the right sign in 15 of the 15 of 0.2 eV or more. It missed 34 binding energies by 0.20 eV on average, or 0.05% (RPBE by 0.26 eV and PBEsol by 0.27 eV), and by 0.7 at most. In a change of those from one species or surface to another it missed by 0.29 eV, or 23% of the changes' mean size. That met our own marks. On the molecules by which we chose the PAW files, r²SCAN's shifts differed on average from those of all-electron PySCF, whose whole core relaxes, by 0.03 eV for O (2%; 8 molecules; 0.05 eV in the final-state part alone), 0.04 eV for N (1%; 8 molecules; 0.02 eV in the final-state part alone) and 0.17 eV for Mo (3%; 4 molecules; 0.04 eV in the final-state part alone). In tests on Al, Cu or Ru, a line moved by 0.02 eV on average and 0.07 at most with the holes twice as far apart, at the same coverage (6 holes, in PBEsol); by 0.01 eV on average and 0.02 at most with a finer k-mesh (6 holes, in PBEsol); by 0.04 eV on average and 0.14 at most with a cutoff of 600 eV and exact projectors (6 holes, in r²SCAN). At the top of a tall species the holes' distance moved one by 0.11 eV. No thicker slab of a metal was tested. No shift of a surface species from a free molecule was checked against measurements, and such a one also has the error of the face's vacuum level. The lines are for this coverage, and include the field of the species in the other cells. In three PBEsol tests outside metals, a quarter of the coverage moved a line by 0.14 to 0.37 eV, or 14 to 27% of the species' change to the vacuum level. A line also depends on its structure: bonds 0.02 Å shorter moved one molecule's Hf 4f by 0.22 eV.", "substrate": {"about": "Its own lines are of a hole in a supercell of 64 atoms of the bulk crystal, at the slab's calculated lattice. The scales' crystals have lattices of their own, so even a pure metal's line can differ a little from the one that sets its scale.", "binding_energy_eV": {"Mo 3d5/2": {"r²SCAN": 227.9, "RPBE": 227.9, "PBEsol": 227.9}}, "clean_face's_work_function_eV": {"r²SCAN": 4.63, "RPBE": 4.45, "PBEsol": 4.74}, "work_function_with_the_species_in_r²SCAN_eV": 4.71}, "lines": [{"line": "O 1s", "atom": "O1", "which_is": "O, bonded to 3 Mo of the surface", "atoms_like_it_with_itself": 1, "bond_lengths_ang": {"surface Mo": [2.01, 2.02, 2.06]}, "height_over_the_clean_face's_outermost_heavy_atom_ang": 1.2, "binding_energy_eV": {"r²SCAN": 530.21, "RPBE": 530.29, "PBEsol": 530.49}, "shifts": [{"from": "free N2O's O bonded to N", "eV": {"r²SCAN": -6.96, "RPBE": -6.91, "PBEsol": -6.59}, "initial-state_part_in_r²SCAN_eV": -1.74, "final-state_part_in_r²SCAN_eV": -5.22}], "in_r²SCAN": {"bader_charge_without_and_with_the_hole_e": [-1.09, -0.76], "species'_gain_of_bader_electrons_with_the_hole": 0.68, "correction_for_the_hole's_images_already_included_eV": 0.0}}, {"line": "N 1s", "atom": "N2", "which_is": "N in N2, bonded to N, and to 3 Mo of the surface", "atoms_like_it_with_itself": 2, "bond_lengths_ang": {"N": [1.31], "surface Mo": [2.1, 2.16, 2.22]}, "height_over_the_clean_face's_outermost_heavy_atom_ang": 1.4, "binding_energy_eV": {"r²SCAN": 398.29, "RPBE": 398.34, "PBEsol": 398.56}, "shifts": [{"from": "free N2O's N bonded to N", "eV": {"r²SCAN": -5.6, "RPBE": -5.48, "PBEsol": -5.17}, "initial-state_part_in_r²SCAN_eV": -0.07, "final-state_part_in_r²SCAN_eV": -5.53}], "in_r²SCAN": {"bader_charge_without_and_with_the_hole_e": [-0.7, -0.85], "species'_gain_of_bader_electrons_with_the_hole": 0.96, "range_of_the_like_atoms'_initial-state_shifts_from_this_one_eV": [0.0, 0.13], "correction_for_the_hole's_images_already_included_eV": 0.0}}, {"line": "Mo 3d5/2", "atom": "Mo3", "which_is": "surface Mo bonded to 10 Mo, and to 2 N of the species", "atoms_like_it_with_itself": 2, "bond_lengths_ang": {"Mo": "2.65 to 3.22", "species N": [2.18, 2.22]}, "height_over_the_clean_face's_outermost_heavy_atom_ang": 0.0, "binding_energy_eV": {"r²SCAN": 227.86, "RPBE": 227.84, "PBEsol": 227.85}, "shifts": [{"from": "the substrate's own line", "eV": {"r²SCAN": -0.04, "RPBE": -0.06, "PBEsol": -0.05}, "initial-state_part_in_r²SCAN_eV": 0.15, "final-state_part_in_r²SCAN_eV": -0.19}], "in_r²SCAN": {"bader_charge_without_and_with_the_hole_e": [0.34, -0.09], "correction_for_the_hole's_images_already_included_eV": 0.0}}, {"line": "Mo 3d5/2", "atom": "Mo4", "which_is": "surface Mo bonded to 10 Mo, and to O and N of the species", "atoms_like_it_with_itself": 1, "bond_lengths_ang": {"Mo": "2.68 to 3.22", "species O": [2.06], "species N": [2.1]}, "height_over_the_clean_face's_outermost_heavy_atom_ang": 0.1, "binding_energy_eV": {"r²SCAN": 228.29, "RPBE": 228.24, "PBEsol": 228.25}, "shifts": [{"from": "the substrate's own line", "eV": {"r²SCAN": 0.39, "RPBE": 0.35, "PBEsol": 0.35}, "initial-state_part_in_r²SCAN_eV": 0.58, "final-state_part_in_r²SCAN_eV": -0.19}], "in_r²SCAN": {"bader_charge_without_and_with_the_hole_e": [0.62, 0.18], "correction_for_the_hole's_images_already_included_eV": 0.0}}, {"line": "Mo 3d5/2", "atom": "Mo5", "which_is": "surface Mo bonded to 10 Mo, and to N of the species", "atoms_like_it_with_itself": 1, "bond_lengths_ang": {"Mo": "2.63 to 3.21", "species N": [2.04]}, "height_over_the_clean_face's_outermost_heavy_atom_ang": 0.1, "binding_energy_eV": {"r²SCAN": 227.92, "RPBE": 227.89, "PBEsol": 227.89}, "shifts": [{"from": "the substrate's own line", "eV": {"r²SCAN": 0.02, "RPBE": -0.01, "PBEsol": 0.0}, "initial-state_part_in_r²SCAN_eV": 0.14, "final-state_part_in_r²SCAN_eV": -0.12}], "in_r²SCAN": {"bader_charge_without_and_with_the_hole_e": [0.3, -0.14], "correction_for_the_hole's_images_already_included_eV": 0.0}}, {"line": "Mo 3d5/2", "atom": "Mo6", "which_is": "surface Mo bonded to 10 Mo, and to O of the species", "atoms_like_it_with_itself": 2, "bond_lengths_ang": {"Mo": "2.61 to 3.16", "species O": [2.01]}, "height_over_the_clean_face's_outermost_heavy_atom_ang": 0.0, "binding_energy_eV": {"r²SCAN": 227.83, "RPBE": 227.81, "PBEsol": 227.81}, "shifts": [{"from": "the substrate's own line", "eV": {"r²SCAN": -0.06, "RPBE": -0.08, "PBEsol": -0.09}, "initial-state_part_in_r²SCAN_eV": 0.03, "final-state_part_in_r²SCAN_eV": -0.09}], "in_r²SCAN": {"bader_charge_without_and_with_the_hole_e": [0.31, -0.13], "range_of_the_like_atoms'_initial-state_shifts_from_this_one_eV": [0.0, 0.24], "correction_for_the_hole's_images_already_included_eV": 0.0}}], "agreement_of_the_functionals": {"shifts_whose_sign_they_agree_on": 3, "shifts_whose_sign_they_disagree_on": 0, "other_shifts_within_0.1_eV_of_zero_in_one_or_more": 3, "their_mean_span": "0.15 eV, or 7% of the shifts' mean size"}, "clean_face's_top_atoms'_binding_energies_in_r²SCAN_eV": ["Mo bonded to 10 Mo, 0.0 Å deep: 227.71", "Mo bonded to 14 Mo, 2.1 Å deep: 228.03"], "structure": {"about": "In Å, with z along the outward normal. The atoms with lines are numbered, and the rest of the species and the slab's nearest atoms follow.", "cell_ang": [[10.891, 0.0, 0.0], [-3.63, 10.268, 0.0], [0.0, 0.0, 18.0]], "atoms": ["O1 0.00 0.00 0.00", "N2 -0.99 2.71 0.15", "Mo3 -2.47 1.77 -1.20", "Mo4 0.40 1.71 -1.07", "Mo5 -3.35 4.40 -1.16", "Mo6 1.35 -0.88 -1.20", "N -2.06 3.46 0.11", "Mo -1.45 -0.80 -1.15", "Mo -0.49 4.32 -1.21", "Mo 2.17 -3.35 -1.24", "Mo -4.18 6.89 -1.24", "Mo 3.99 -0.82 -1.24", "Mo -5.12 1.75 -1.23", "Mo -6.02 4.33 -1.22", "Mo -3.27 0.44 -3.38", "Mo 0.35 -2.09 -3.36", "Mo 2.17 0.47 -3.35", "Mo 3.08 1.76 -1.23", "Mo -2.35 5.60 -3.35", "Mo -1.44 3.04 -3.35", "Mo -4.17 3.03 -3.35", "Mo -0.56 0.48 -3.32", "Mo 1.26 3.05 -3.36", "Mo 3.10 -2.11 -3.38", "Mo -5.09 5.61 -3.37", "Mo -4.14 -0.79 -1.24", "Mo 2.19 4.32 -1.23"]}, "run_times": ["the ground state of a slab in VASP, in PBEsol and then RPBE and then r²SCAN (67 atoms): 2,443 s on 16 vCPUs (Intel Xeon).", "a core hole of a slab in VASP, in PBEsol and then RPBE and then r²SCAN, 6 runs (67 atoms): 2,416 to 3,789 s each on 16 vCPUs (AMD EPYC, Intel Xeon)."]}